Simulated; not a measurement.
{"material": "amorphous SiO₂/largely crystalline HfO₂ with an oxide layer of 75% Yb and 25% Ta", "family": "dipole layers between amorphous silica and largely crystalline hafnia", "design": {"dopant": "Yb", "codopant": "Ta", "share": 25}, "added_cations_1e14_per_cm2": {"Ta": 1.81, "Yb": 5.44}, "method": "Learned potentials made this structure. NEP89 quenched the two films, and PET-MAD relaxed them, and then, with every mass set to 25 u, melted the middle of the stack at 5000 K, held it at 3200 K for 4.5 ps, cooled it to 1400 K in 9 ps and then to 100 K, and relaxed it. r²SCAN in VASP at 420 eV (PAW, Γ point, dipole correction) then relaxed it for up to 12 steps, towards 0.12 eV/Å. Atoms tagged 0 stayed where the potentials put them, and those tagged 2 moved as one body. A threshold shift is the vacuum step of a blank, which is the same stack with a layer of HfO₂, less this stack's. The learned potential is poor for open 4f shells, so it melted Lu in place of Yb, and only the DFT relaxation tells the two apart. There Yb is trivalent, with its 4f electrons held in the core, so their levels are left out of the gap. Our DFT code has no PAW file of Eu, Gd or Yb with 4f in the core, so VASP calculated these cells. The undoped ones are our DFT code's.", "check_against_measurements": "This method missed its check: for six elements, differences between mean shifts were 0.32 V off, where 0.25 was allowed and predicting no change gives 0.44. That supports a large change's direction, and not its size. The other quantities are unchecked. No measured shift was compared for Yb.", "limits": "There is no silicon channel, gate metal or fixed charge, and the layer was put at the interface by hand. The potentials have no explicit long-range electrostatics. PET-MAD's energies favour large dipoles more than r²SCAN's do, so it probably exaggerates differences between layers. The slab's free faces can set its gap. The melt's height is fixed by an assumed volume for each oxide, which the added thickness mostly repeats.", "note": "This is one small glass. Its step scatters from glass to glass by 0.6 to 1.2 V, depending on the layer, so only the mean of many is a prediction. A state's shares are of its weight inside VASP's PAW spheres, and another division would give other shares.", "zero_of_the_shifts": "The blank only adds HfO₂ to HfO₂, which should shift nothing, yet its vacuum step lies 0.26 ± 0.05 V from that of the stack with no layer, for an unknown cause. So the zero of these shifts is unsure by about that much, and those from the blank were mostly more negative than the measured ones.", "threshold_shift_of_all_cells_V": {"mean": 0.003, "standard_error": 0.075, "cells": 128, "mean_from_the_stack_with_no_layer": 0.268}, "r2SCAN": {"vacuum_step_hafnia_less_silica_eV": -1.309, "slab_gap_eV": 4.165, "highest_filled_state_shares": {"Si": 0.0, "O": 0.84, "Hf": 0.01, "Yb": 0.14, "Ta": 0.0}, "lowest_empty_state_shares": {"Si": 0.0, "O": 0.18, "Hf": 0.43, "Yb": 0.03, "Ta": 0.36}, "threshold_shift_V": 0.069, "largest_force_left_eV_per_angstrom": 0.492, "dopants": {"Ta": {"effective_coordination_number": 4.31, "oxygen_bond_angstrom": 1.875, "share_of_its_oxygens_on_Si": 0.56, "share_of_its_oxygens_on_Hf": 0.22}, "Yb": {"effective_coordination_number": 4.58, "oxygen_bond_angstrom": 2.172, "share_of_its_oxygens_on_Si": 0.41, "share_of_its_oxygens_on_Hf": 0.41}}, "Si_O_Si_bridges": 41, "oxygens_on_one_Si": 14, "O_O_bonds": 0}, "structure_from_the_learned_potentials": {"cell_angstrom": [10.5, 10.5, 29.0], "elements": "Si Si O O O O Si Si O Si Si Si O O Si O O O O O Si Si Si O Si Si O O Si Si O Si O O O O O Si Si O O O O O O O O O O O Si O Si O O O Si O O O Si O O O O O O O O Si Si O O O O O Hf Hf Hf O O O Hf O O O O O Hf O Hf O Hf O O O O Hf O O Hf O Hf Hf Hf O O Hf Hf O Hf O O O O O Hf O O O O O Hf Hf Hf O Hf O Hf O O O O O O Hf O O O O O Hf O Hf Yb O O Yb O Yb O O O O O Ta Ta Yb Yb O Yb O O O O O", "tags": "1110111010001000001010101001111100010000111001100100101001011110011001011121111112121222212121211222122211121122221211122121211222111122222211211111111111111111111111", "positions_angstrom": [[5.247, 2.816, 15.11], [8.082, 1.087, 9.109], [1.908, 5.725, 9.458], [2.651, 1.291, 7.113], [6.421, 2.185, 15.966], [8.137, 9.622, 12.314], [4.26, 8.064, 13.804], [8.625, 1.405, 6.004], [9.998, 7.833, 11.369], [2.862, 2.906, 7.044], [1.826, 6.92, 8.396], [10.411, 3.842, 5.954], [4.98, 7.434, 12.455], [6.499, 3.457, 7.277], [7.624, 4.631, 7.321], [4.256, 3.054, 6.122], [7.015, 5.874, 6.497], [8.949, 10.359, 5.581], [8.048, 7.07, 12.729], [7.37, 8.236, 5.455], [8.419, 0.683, 12.028], [3.783, 0.12, 7.15], [3.027, 4.585, 9.776], [3.461, 9.398, 6.119], [8.424, 8.194, 11.566], [7.291, 8.768, 8.662], [8.755, 1.414, 7.647], [0.354, 3.056, 14.429], [9.362, 2.429, 14.312], [7.922, 3.912, 10.129], [9.421, 1.159, 13.257], [4.108, 6.714, 11.26], [2.096, 7.242, 5.25], [6.136, 8.044, 7.771], [7.091, 1.838, 5.517], [2.403, 3.819, 11.067], [9.135, 4.276, 6.866], [0.604, 6.722, 5.738], [6.324, 7.329, 6.308], [3.176, 3.6, 8.502], [5.71, 3.344, 13.646], [4.645, 4.122, 15.872], [7.412, 2.468, 9.586], [7.843, 4.937, 8.885], [9.776, 2.42, 5.372], [7.584, 8.111, 10.14], [1.587, 8.389, 9.027], [1.421, 3.504, 6.537], [3.222, 7.095, 7.573], [9.381, 4.101, 10.735], [3.409, 7.758, 6.095], [8.639, 8.682, 7.702], [6.998, 3.19, 12.705], [4.869, 7.239, 5.586], [3.798, 7.936, 10.269], [10.0, 7.893, 5.472], [8.78, 8.806, 6.054], [2.264, 9.954, 11.007], [7.026, 10.352, 8.909], [6.922, 4.191, 11.438], [2.216, 4.661, 12.468], [8.366, 3.536, 13.58], [2.835, 3.664, 13.599], [5.224, 0.85, 6.926], [3.758, 9.966, 8.612], [1.696, 0.632, 13.959], [4.387, 5.414, 10.251], [0.204, 5.249, 5.117], [0.657, 6.54, 7.355], [2.848, 9.174, 9.754], [5.748, 2.313, 6.405], [8.98, 0.726, 10.476], [0.884, 4.17, 18.25], [6.33, 4.055, 18.133], [7.938, 2.504, 23.878], [9.088, 2.333, 19.191], [7.486, 5.818, 18.449], [5.079, 4.028, 19.803], [5.053, 7.978, 19.646], [6.292, 2.486, 20.287], [3.81, 9.679, 19.984], [2.688, 6.009, 23.871], [9.956, 7.789, 19.685], [10.38, 2.507, 23.82], [1.189, 0.721, 18.412], [7.94, 6.003, 23.873], [2.681, 9.508, 23.875], [10.333, 7.76, 21.864], [9.084, 7.756, 23.45], [0.919, 9.402, 20.242], [6.497, 9.504, 22.35], [1.009, 2.562, 20.224], [9.085, 0.753, 23.452], [0.908, 5.994, 20.161], [7.611, 4.251, 22.061], [9.933, 6.388, 15.611], [6.826, 0.96, 18.266], [3.832, 0.755, 23.451], [5.084, 0.754, 21.866], [7.613, 0.752, 22.064], [2.375, 2.474, 18.525], [5.084, 7.753, 21.864], [3.832, 7.757, 23.448], [3.834, 4.256, 23.452], [10.264, 0.775, 19.798], [6.372, 9.497, 20.221], [0.789, 5.147, 12.981], [1.248, 6.009, 22.344], [7.457, 9.528, 17.97], [3.193, 7.489, 19.088], [6.498, 6.003, 22.349], [7.612, 7.755, 22.062], [5.084, 4.254, 21.867], [10.335, 0.755, 21.865], [8.195, 7.659, 18.412], [10.38, 6.008, 23.818], [2.072, 5.967, 18.451], [5.388, 6.586, 17.942], [3.432, 4.482, 18.69], [2.362, 7.76, 22.056], [2.363, 0.758, 22.059], [1.927, 5.845, 16.474], [6.497, 2.501, 22.351], [7.701, 2.622, 17.496], [1.245, 9.509, 22.345], [9.089, 9.756, 19.296], [5.141, 0.751, 19.645], [10.376, 9.509, 23.82], [1.248, 2.508, 22.347], [2.686, 2.508, 23.876], [8.902, 5.858, 19.941], [8.865, 4.449, 17.776], [7.85, 9.322, 16.126], [3.765, 0.896, 18.002], [5.122, 9.504, 23.818], [9.085, 4.253, 23.448], [5.128, 2.504, 23.824], [5.13, 6.008, 23.824], [7.933, 9.504, 23.883], [2.362, 4.257, 22.061], [2.679, 9.176, 16.661], [10.04, 4.162, 19.714], [10.334, 4.254, 21.862], [2.317, 9.448, 18.624], [0.138, 4.528, 16.202], [2.618, 8.237, 13.788], [6.123, 5.977, 20.166], [8.569, 7.8, 14.83], [4.988, 9.35, 14.374], [1.163, 9.424, 12.739], [0.747, 7.814, 18.139], [7.12, 5.991, 16.056], [5.456, 9.147, 17.889], [3.827, 2.382, 19.968], [10.393, 8.693, 14.323], [2.182, 2.23, 14.656], [5.319, 5.842, 16.241], [4.488, 10.225, 16.205], [9.65, 5.712, 11.996], [4.495, 6.912, 15.006], [1.288, 7.747, 15.615], [4.079, 1.676, 15.023], [1.958, 2.636, 16.477], [7.125, 1.638, 12.227], [2.969, 6.068, 12.223], [9.031, 2.388, 15.914]]}, "structure_after_r2SCAN": {"cell_angstrom": [10.5, 10.5, 29.0], "elements": "Si Si O O O O Si Si O Si Si Si O O Si O O O O O Si Si Si O Si Si O O Si Si O Si O O O O O Si Si O O O O O O O O O O O Si O Si O O O Si O O O Si O O O O O O O O Si Si O O O O O Hf Hf Hf O O O Hf O O O O O Hf O Hf O Hf O O O O Hf O O Hf O Hf Hf Hf O O Hf Hf O Hf O O O O O Hf O O O O O Hf Hf Hf O Hf O Hf O O O O O O Hf O O O O O Hf O Hf Yb O O Yb O Yb O O O O O Ta Ta Yb Yb O Yb O O O O O", "tags": "1110111010001000001010101001111100010000111001100100101001011110011001011121111112121222212121211222122211121122221211122121211222111122222211211111111111111111111111", "positions_angstrom": [[5.451, 2.627, 14.985], [8.117, 1.056, 9.097], [1.863, 5.735, 9.508], [2.651, 1.291, 7.113], [6.636, 1.927, 15.773], [8.19, 9.462, 12.243], [4.483, 7.99, 13.566], [8.625, 1.405, 6.004], [10.198, 8.021, 11.134], [2.862, 2.906, 7.044], [1.826, 6.92, 8.396], [10.411, 3.842, 5.954], [5.248, 7.404, 12.212], [6.499, 3.457, 7.277], [7.624, 4.631, 7.321], [4.256, 3.054, 6.122], [7.015, 5.874, 6.497], [8.949, 10.359, 5.581], [8.455, 6.827, 12.438], [7.37, 8.236, 5.455], [8.522, 0.513, 11.94], [3.783, 0.12, 7.15], [3.051, 4.588, 9.744], [3.461, 9.398, 6.119], [8.59, 8.115, 11.42], [7.291, 8.768, 8.662], [8.755, 1.414, 7.647], [0.559, 2.875, 14.221], [9.593, 2.17, 14.161], [8.024, 3.899, 10.111], [9.639, 0.929, 13.077], [4.26, 6.672, 11.138], [2.096, 7.242, 5.25], [6.136, 8.044, 7.771], [7.091, 1.838, 5.517], [2.472, 3.8, 11.032], [9.135, 4.276, 6.866], [0.604, 6.722, 5.738], [6.324, 7.329, 6.308], [3.176, 3.6, 8.502], [5.884, 3.264, 13.563], [4.864, 3.914, 15.797], [7.505, 2.453, 9.583], [7.843, 4.937, 8.885], [9.776, 2.42, 5.372], [7.656, 8.033, 10.071], [1.579, 8.398, 8.99], [1.421, 3.504, 6.537], [3.222, 7.095, 7.573], [9.522, 4.1, 10.622], [3.409, 7.758, 6.095], [8.639, 8.682, 7.702], [7.183, 3.049, 12.652], [4.869, 7.239, 5.586], [3.721, 7.901, 10.264], [10.0, 7.893, 5.472], [8.78, 8.806, 6.054], [2.304, 10.032, 10.93], [7.026, 10.352, 8.909], [7.06, 4.096, 11.434], [2.424, 4.594, 12.471], [8.539, 3.266, 13.55], [3.034, 3.561, 13.54], [5.224, 0.85, 6.926], [3.758, 9.966, 8.612], [1.847, 0.413, 13.912], [4.436, 5.425, 10.056], [0.204, 5.249, 5.117], [0.657, 6.54, 7.355], [2.844, 9.183, 9.72], [5.748, 2.313, 6.405], [9.057, 0.605, 10.39], [1.163, 3.906, 18.008], [6.66, 3.738, 17.931], [8.202, 2.179, 23.581], [9.385, 2.015, 18.933], [7.775, 5.504, 18.171], [5.365, 3.721, 19.53], [5.336, 7.668, 19.356], [6.571, 2.16, 20.008], [4.096, 9.374, 19.669], [2.952, 5.683, 23.575], [10.235, 7.471, 19.407], [10.644, 2.182, 23.524], [1.532, 0.405, 18.187], [8.204, 5.677, 23.576], [2.946, 9.182, 23.578], [10.598, 7.434, 21.567], [9.349, 7.43, 23.154], [1.185, 9.081, 19.976], [6.762, 9.178, 22.054], [1.281, 2.25, 19.95], [9.35, 0.428, 23.156], [1.174, 5.706, 19.893], [7.875, 3.925, 21.764], [10.212, 6.199, 15.581], [7.117, 0.628, 18.004], [4.096, 0.43, 23.154], [5.348, 0.429, 21.569], [7.877, 0.426, 21.768], [2.671, 2.182, 18.315], [5.349, 7.428, 21.567], [4.096, 7.431, 23.151], [4.098, 3.931, 23.155], [10.56, 0.456, 19.511], [6.655, 9.176, 19.937], [1.006, 5.194, 12.918], [1.512, 5.683, 22.048], [7.749, 9.203, 17.72], [3.492, 7.163, 18.824], [6.762, 5.677, 22.053], [7.876, 7.43, 21.766], [5.348, 3.929, 21.571], [10.6, 0.43, 21.568], [8.478, 7.344, 18.16], [10.645, 5.682, 23.521], [2.36, 5.656, 18.203], [5.695, 6.282, 17.674], [3.695, 4.19, 18.498], [2.626, 7.434, 21.76], [2.627, 0.433, 21.762], [2.242, 5.579, 16.235], [6.761, 2.176, 22.054], [7.983, 2.296, 17.284], [1.51, 9.183, 22.048], [9.406, 9.446, 18.979], [5.425, 0.455, 19.369], [10.64, 9.183, 23.523], [1.513, 2.182, 22.05], [2.951, 2.182, 23.58], [9.181, 5.531, 19.652], [9.147, 4.137, 17.492], [8.11, 9.013, 15.875], [4.109, 0.704, 17.734], [5.387, 9.178, 23.521], [9.349, 3.927, 23.151], [5.393, 2.178, 23.528], [5.395, 5.682, 23.527], [8.198, 9.179, 23.586], [2.627, 3.932, 21.764], [2.992, 8.899, 16.433], [10.308, 3.843, 19.437], [10.599, 3.928, 21.565], [2.576, 9.094, 18.375], [0.395, 4.313, 15.977], [2.851, 8.167, 13.506], [6.409, 5.663, 19.889], [8.842, 7.453, 14.629], [5.24, 9.25, 14.145], [1.239, 9.339, 12.595], [1.057, 7.517, 17.889], [7.348, 5.735, 15.69], [5.746, 8.833, 17.616], [4.116, 2.08, 19.737], [10.635, 8.387, 14.126], [2.398, 2.026, 14.502], [5.54, 5.672, 15.924], [4.79, 10.028, 16.012], [10.181, 5.807, 11.506], [4.69, 6.787, 14.724], [1.586, 7.485, 15.373], [4.295, 1.489, 14.817], [2.188, 2.387, 16.307], [7.255, 1.487, 12.172], [3.314, 5.916, 12.224], [9.3, 1.989, 15.749]]}, "run_times": ["melt and quench of 2 cells with the learned potential PET-MAD, 64 runs (166 atoms): 2,061 to 5,567 s each on 4 vCPUs (AMD EPYC, Intel Xeon).", "r²SCAN relaxation in VASP, 128 runs (166 atoms): 935 to 7,889 s each on 16 vCPUs (AMD EPYC, Intel Xeon).", "HSE06 single point in VASP, 4 runs (166 atoms): 1,552 to 1,945 s each on 16 vCPUs (AMD EPYC)."]}